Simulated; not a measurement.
{"title": "the dangling bond of (*Si)₃Si• taking F from CH₂F₂, on Si(111), with one F on each top Si atom", "sort": "a dangling bond's halogenation", "process": "chemical etching, by neutral molecules or atoms in a vacuum, with no ions, light or solvent", "equation": "(*Si)₃Si• + CH₂F₂(g) → (*Si)₃SiF + CH₂F(g)", "notation": "A star marks an atom that is bound to the rest of the solid, a dot a dangling bond, and (g) one molecule or atom in the gas.", "surface": "Si(111), with one F on each top Si atom. On the reacting Si atom, F was taken off, which leaves a dangling bond.", "molecules": ["CH₂F₂, difluoromethane"], "series": [{"series": "A dangling bond takes a halogen from a molecule (the surface: Si(111), with one F on each top Si atom; the site: 1; the atom's end groups: none; the atom's bonds to the solid: 3)", "what_changes": "the etchant", "here": "CH₂F₂"}, {"series": "A dangling bond takes a halogen from a molecule (the etchant: CH₂F₂; the atom's end groups: none; the atom's bonds to the solid: 3)", "what_changes": "the surface and its site", "here": "Si(111), with one F on each top Si atom; site 1; (*Si)₃Si"}], "method": {"slab": "The slab was cut from the bulk crystal, with 3 bilayers and an H-capped back. The lowest bilayer and its H are held. For this record DFT relaxed all but the 27 held atoms of the slab's 71 (Si₅₄H₉F₈), in a periodic cell of 11.53 by 11.53 Å at 120° (1.15 nm²) that is 27.5 Å high.", "dft": "Plane-wave PAW DFT, with a cutoff of 570 eV (around which the plane waves fade out), a 2×2 mesh of k-points shifted from Γ by 0.5 and 0.5 of a step, Gaussian smearing of 0.01 eV and a dipole correction. Each gas is one molecule in a box, at the same cutoff. Structures were converged on r²SCAN+rVV10's own forces, to 0.03 eV/Å unless a doubt says otherwise, by our optimiser, in which a learned potential only chooses the next point. Each energy is then a single point with a search for lower electronic states, magnetic ones included. The values in HSE06-D3(BJ), rev-vdW-DF2 and RPBE are such single points on r²SCAN+rVV10's structures, and not those methods' own minima or saddles. RPBE has no dispersion term, so can put a state that dispersion binds, as it does a large adsorbed molecule, far too high.", "search": "Paths were searched with the potential PET-MAD (PET-MAD-S 1.6, learned from r²SCAN without spin), with D3(BJ) added. From 1 choice of reacting atoms it relaxed 112 poses with the bonds half made, tried to climb from 16 of them to saddles, and drove the bonds from 10 other starts, and found 26 paths, repeats included. 4 of the lowest paths were then tried in DFT. The record gives one that runs downhill from the gas if there is one, and otherwise the lowest, preferring those without side reactions. Each saddle has a negative curvature in DFT, and was followed down on both sides. A lower path, or another reaction altogether, may exist. Any barrier between the gas and the path's start wasn't searched for in DFT. Beside those counts, a second search from 40 new starts, with another learned potential, offered DFT one further path. The lowest product was also sought by a second search, from new starts.", "clusters": "A value “on a cluster” is the slab's in HSE06-D3(BJ), plus the named method's less HSE06-D3(BJ)'s on CH11F2Si4, which is cut from each structure around the reacting atoms, with H on its 9 cut bonds. A gas is its own cluster. Those runs are the DFT code's, all-electron and scalar-relativistic, with the functionals in x2c-TZVPPall with added diffuse functions, and with no counterpoise correction. CCSD(T) is on restricted Hartree–Fock orbitals, with a frozen core and frozen natural orbitals, in x2c-TZVPPall, and MP2 adds the step to x2c-QZVPPall with diffuse functions, without extrapolating. Whatever the cluster leaves out, such as most of a molecule's binding by dispersion, stays the hybrid's. As a test of the cut, the change from r²SCAN+rVV10 to HSE06-D3(BJ) in the reaction energy differs by 0.08 eV between cluster and slab, or 14% of that value.", "zero_point_terms": "They are harmonic, from the vibrations of 9 atoms at and around the reacting bonds, with all the others held.", "warnings": "The optimiser's points go through the program's interface for dynamics, which can warn of a trajectory's energy whenever the search jumps to an unrelated structure. A real change of electronic state at a given structure shows against its single point, and is then listed as a doubt."}, "known_errors": ["For five abstractions of H from silanes and germane by H or Br atoms in the gas, whose measured activation energies are 0.03 to 0.22 eV, r²SCAN+rVV10 and HSE06-D3(BJ) gave no barrier, and CCSD(T) on r²SCAN+rVV10's paths was 67% too low, so all missed our mark.", "In a random 44 steps with a whole barrier, a harder search from another seed moved that by a mean 0.04 eV (3%), and lowered no highest saddle by over 0.05 eV, but in two it found only a barrier 0.3 or 0.5 eV (5 or 48%) higher. Of eight with a partial or stray path, it lowered one by 1.05 eV (75% of those barriers' mean). Of 11 with no barrier, it gave a saddle in one. ", "Energies are electronic ones, extrapolated to no smearing, with no zero-point, thermal or entropy terms and no spin–orbit coupling. They hold for this slab and coverage, and the slab's size wasn't varied for this case."], "doubts": ["Semilocal DFT spreads an unpaired electron too widely, which usually lowers a radical's barriers, and can remove them.", "The full, ordered layer is an idealised ending.", "Some of these results are doubtful; see the notes after them."], "reacting_bonds": {"mechanism_searched": "The reacting Si atom takes F from the molecule, whose rest leaves as a radical. Its taking H instead wasn't searched, and may be easier.", "site_and_mechanism": "directly", "bonds_to_form": ["Si46–F75"], "bonds_to_break": ["F75–C72"]}, "outcome": "One saddle was found on the path.", "values": [{"quantity": "barrier", "definition": "The energy of the saddle less that of the path's start.", "eV": {"r²SCAN+rVV10": 0.69, "CCSD(T) on a cluster": null, "HSE06-D3(BJ)": 0.91, "rev-vdW-DF2": 0.53, "RPBE": 0.82, "ωB97M-V on a cluster": null}, "agreement": "The slab's 3 methods with dispersion span 0.38 eV, or 55% of r²SCAN+rVV10's value.", "zero_point_term_to_add_eV": {"r²SCAN+rVV10": -0.05}}, {"quantity": "saddle's energy from the gas", "definition": "The energy of the saddle less that of the reactants apart. It's negative where the saddle lies below the gas's level.", "eV": {"r²SCAN+rVV10": 0.43, "CCSD(T) on a cluster": null, "HSE06-D3(BJ)": 0.7, "rev-vdW-DF2": 0.31, "RPBE": 0.87, "ωB97M-V on a cluster": null}, "agreement": "The slab's 3 methods with dispersion agree on the sign, and span 0.39 eV, or 91% of r²SCAN+rVV10's value. RPBE, without dispersion, has the same sign as r²SCAN+rVV10.", "zero_point_term_to_add_eV": {"r²SCAN+rVV10": -0.02}}, {"quantity": "reverse barrier", "definition": "The energy of the saddle less that of the path's end.", "eV": {"r²SCAN+rVV10": 1.14, "CCSD(T) on a cluster": null, "HSE06-D3(BJ)": 1.18, "rev-vdW-DF2": 0.88, "RPBE": 1.22, "ωB97M-V on a cluster": null}, "agreement": "The slab's 3 methods with dispersion span 0.30 eV, or 26% of r²SCAN+rVV10's value.", "zero_point_term_to_add_eV": {"r²SCAN+rVV10": 0.1}}, {"quantity": "largest rise", "definition": "Each method's own largest rise from one state to a later one, between the reactants and the products, among the states that it calculated. In r²SCAN+rVV10 it's from the path's start to the saddle.", "eV": {"r²SCAN+rVV10": 0.69, "CCSD(T) on a cluster": null, "HSE06-D3(BJ)": 0.91, "rev-vdW-DF2": 0.53, "RPBE": 0.87, "ωB97M-V on a cluster": null}, "agreement": "The slab's 3 methods with dispersion span 0.38 eV, or 55% of r²SCAN+rVV10's value.", "zero_point_term_to_add_eV": {"r²SCAN+rVV10": -0.05}}, {"quantity": "adsorption energy", "definition": "The energy of the path's start less that of the reactants apart. It's negative where the gas binds, before it reacts. Only places near the reacting sites were searched.", "eV": {"r²SCAN+rVV10": -0.26, "CCSD(T) on a cluster": -0.21, "HSE06-D3(BJ)": -0.22, "rev-vdW-DF2": -0.22, "RPBE": 0.05, "ωB97M-V on a cluster": -0.22}, "agreement": "The slab's 3 methods with dispersion agree on the sign, and span 0.04 eV, or 15% of r²SCAN+rVV10's value. RPBE, without dispersion, has the opposite sign to r²SCAN+rVV10.", "zero_point_term_to_add_eV": {"r²SCAN+rVV10": 0.02}}, {"quantity": "reaction energy", "definition": "The energy of the products apart less that of the reactants apart. It's negative where the step releases energy. The surface after was relaxed from this path's end, and may not be in its lowest form.", "eV": {"r²SCAN+rVV10": -0.58, "CCSD(T) on a cluster": -0.5, "HSE06-D3(BJ)": -0.38, "rev-vdW-DF2": -0.42, "RPBE": -0.38, "ωB97M-V on a cluster": -0.51}, "agreement": "The slab's 3 methods with dispersion agree on the sign, and span 0.20 eV, or 34% of r²SCAN+rVV10's value. RPBE, without dispersion, has the same sign as r²SCAN+rVV10.", "zero_point_term_to_add_eV": {"r²SCAN+rVV10": -0.14}}, {"quantity": "reaction energy before anything leaves", "definition": "The energy of the path's end less that of the reactants apart.", "eV": {"r²SCAN+rVV10": -0.7, "CCSD(T) on a cluster": -0.59, "HSE06-D3(BJ)": -0.48, "rev-vdW-DF2": -0.57, "RPBE": -0.35, "ωB97M-V on a cluster": -0.61}, "agreement": "The slab's 3 methods with dispersion agree on the sign, and span 0.22 eV, or 31% of r²SCAN+rVV10's value. RPBE, without dispersion, has the same sign as r²SCAN+rVV10.", "zero_point_term_to_add_eV": {"r²SCAN+rVV10": -0.13}}, {"quantity": "desorption energy of what leaves", "definition": "The energy of the products apart less that of the path's end. It includes the surface's relaxation afterwards, and no barrier to it was searched for.", "eV": {"r²SCAN+rVV10": 0.12, "CCSD(T) on a cluster": 0.09, "HSE06-D3(BJ)": 0.1, "rev-vdW-DF2": 0.15, "RPBE": -0.03, "ωB97M-V on a cluster": 0.1}, "agreement": "The slab's 3 methods with dispersion agree on the sign, and span 0.05 eV, or 42% of r²SCAN+rVV10's value.", "zero_point_term_to_add_eV": {"r²SCAN+rVV10": -0.02}}], "notes": ["A separate search over sites and conformers found no product of this equation alone that lies more than 0.05 eV below this path's.", "CCSD(T) on a cluster gave no energy for the saddle. A closed shell or a doublet on the cluster can't stand for the slab's spin.", "ωB97M-V on a cluster gave no energy for the saddle. A closed shell or a doublet on the cluster can't stand for the slab's spin."], "states": {"about": "All of these are r²SCAN+rVV10's, unless a key names another method. An atom's number is its place in the cell, and a bonded neighbour is any atom within about 1.3 times the sum of the covalent radii, which at a saddle can be a mere contact. Energies count from the surface before the step, with any arriving gas far away. An imaginary wavenumber is from DFT's curvature along a direction that the optimiser's model gave, so its size is a lower limit. Stiff vibrations are the harmonic ones above 1300 cm⁻¹, of the atoms around the reacting bonds alone. Bader's charges are left out where their basins were doubtful, and on a slab with covalent bonds between like atoms, where their signs can mislead. Löwdin's are on another scale, and are too positive by the electrons that their orbitals miss, as their mean shows. Atoms' moments are Hirshfeld's. A slab's gap and edges are those of the whole thin slab at its k-points, surface states and underside included, so they aren't the material's own. Those points omit Γ, so they can overstate even the slab's gap, and serve only to compare states. Where a molecule has no bound empty level, its LUMO is a state of its box. The dipole is the whole cell's, and is positive where its positive end is on top.", "in_order": [{"state": "the surface before the step", "is": "a minimum", "bonded_neighbours_Å": {"Si46": "Si45 2.32, Si43 2.32, Si37 2.33"}, "loewdin_charges_e": {"Si46": 0.08, "mean of all atoms": 0.05}, "moments_muB": {"cell": 1.0, "Si46": 0.6}, "gap_eV": {"r²SCAN+rVV10": 1.18, "HSE06-D3(BJ)": 1.57}, "band_edges_from_the_vacuum_eV": {"r²SCAN+rVV10": {"highest_filled": -6.63, "lowest_empty": -5.45}, "HSE06-D3(BJ)": {"highest_filled": -6.97, "lowest_empty": -5.4}}, "dipole_e_Å": -1.08}, {"state": "the arriving gas", "is": "a molecule of CH₂F₂", "lengths_Å": {"F75–C72": 1.36}, "stiff_vibrations_per_cm": [1451, 1527, 3032, 3103], "bonded_neighbours_Å": {"C72": "H74 1.09, H73 1.09, F75 1.36, F76 1.36", "F75": "C72 1.36"}, "loewdin_charges_e": {"C72": 0.4, "F75": -0.28, "mean of all atoms": 0.05}, "homo_lumo_gap_eV": {"r²SCAN+rVV10": 8.46, "HSE06-D3(BJ)": 9.2}}, {"state": "the path's start", "is": "a minimum", "energy_eV": -0.26, "lengths_Å": {"Si46–F75": 3.05, "F75–C72": 1.38}, "stiff_vibrations_per_cm": [1446, 1523, 3055, 3133], "bonded_neighbours_Å": {"Si46": "Si45 2.32, Si43 2.32, Si37 2.32", "C72": "H73 1.09, H74 1.09, F76 1.35, F75 1.38", "F75": "C72 1.38"}, "loewdin_charges_e": {"Si46": 0.11, "C72": 0.39, "F75": -0.29, "mean of all atoms": 0.05}, "moments_muB": {"cell": 1.0, "Si46": 0.59}, "gap_eV": {"r²SCAN+rVV10": 1.19, "HSE06-D3(BJ)": 1.53}, "dipole_e_Å": -0.98}, {"state": "the saddle", "is": "a saddle", "energy_eV": 0.43, "lengths_Å": {"Si46–F75": 1.8, "F75–C72": 1.72}, "angles_deg": {"C72–F75–Si46": 132}, "imaginary_wavenumber_per_cm": 661, "stiff_vibrations_per_cm": [1507, 3090, 3248], "bonded_neighbours_Å": {"Si46": "F75 1.80, Si45 2.31, Si37 2.32, Si43 2.33", "C72": "H74 1.09, H73 1.09, F76 1.29, F75 1.72", "F75": "C72 1.72, Si46 1.80"}, "loewdin_charges_e": {"Si46": 0.47, "C72": 0.35, "F75": -0.34, "mean of all atoms": 0.05}, "gap_eV": {"r²SCAN+rVV10": 0.0, "HSE06-D3(BJ)": 0.0}, "dipole_e_Å": -0.37}, {"state": "the path's end", "is": "a minimum", "energy_eV": -0.7, "lengths_Å": {"Si46–F75": 1.6, "F75–C72": 2.99}, "stiff_vibrations_per_cm": [1461, 3136, 3307], "bonded_neighbours_Å": {"Si46": "F75 1.60, Si45 2.34, Si43 2.34, Si37 2.35", "C72": "H73 1.08, H74 1.08, F76 1.33", "F75": "Si46 1.60"}, "loewdin_charges_e": {"Si46": 0.73, "C72": 0.03, "F75": -0.46, "mean of all atoms": 0.05}, "moments_muB": {"cell": 1.0, "C72": 0.69, "F76": 0.13}, "gap_eV": {"r²SCAN+rVV10": 0.06, "HSE06-D3(BJ)": 0.39}, "dipole_e_Å": -1.19}, {"state": "the surface after the step", "is": "a minimum", "lengths_Å": {"Si46–F75": 1.6}, "bonded_neighbours_Å": {"Si46": "F75 1.60, Si45 2.34, Si37 2.34, Si43 2.35", "F75": "Si46 1.60"}, "loewdin_charges_e": {"Si46": 0.73, "F75": -0.46, "mean of all atoms": 0.05}, "gap_eV": {"r²SCAN+rVV10": 1.29, "HSE06-D3(BJ)": 1.73}, "band_edges_from_the_vacuum_eV": {"r²SCAN+rVV10": {"highest_filled": -6.8, "lowest_empty": -5.51}, "HSE06-D3(BJ)": {"highest_filled": -7.18, "lowest_empty": -5.45}}, "dipole_e_Å": -1.21}, {"state": "the leaving gas", "is": "a molecule of CH₂F", "stiff_vibrations_per_cm": [1464, 3130, 3289], "bonded_neighbours_Å": {"C72": "H73 1.08, H74 1.08, F76 1.34"}, "loewdin_charges_e": {"C72": 0.0, "mean of all atoms": 0.05}, "moments_muB": {"molecule": 1.0, "C72": 0.74, "F76": 0.15}, "homo_lumo_gap_eV": {"r²SCAN+rVV10": 3.53, "HSE06-D3(BJ)": 4.29}}]}, "structures": {"about": "Positions in Å of the reacting groups and the atoms that hold them, with the vacuum along +z. The minima and saddles are r²SCAN+rVV10's. The slab is periodic in its plane, so two bonded atoms may be printed a cell apart.", "the path's start": "Si37 5.76 5.54 13.81; Si43 1.92 5.54 13.77; Si45 3.84 2.22 13.77; Si46 3.83 4.43 14.48; C72 5.72 5.75 18.25; H73 5.22 6.69 18.48; H74 6.80 5.84 18.09; F75 5.16 5.25 17.10; F76 5.49 4.86 19.24", "the saddle": "Si37 5.79 5.56 13.72; Si43 1.91 5.55 13.73; Si45 3.86 2.18 13.74; Si46 3.86 4.42 14.31; C72 4.40 5.43 17.31; H73 3.80 6.30 17.04; H74 5.47 5.40 17.11; F75 3.87 4.32 16.11; F76 4.02 4.82 18.38", "the path's end": "Si37 5.76 5.55 13.78; Si43 1.92 5.55 13.77; Si45 3.85 2.21 13.76; Si46 3.84 4.43 14.52; C72 4.80 6.08 18.39; H73 4.14 6.86 18.05; H74 5.83 5.92 18.10; F75 3.82 4.39 16.12; F76 4.22 5.06 19.01"}, "notes_on_the_results": {"doubts": ["In the saddle the total moment doesn't fit the number of electrons, since levels are partly filled over the k-points. That is no true spin state of one reacting site."]}, "run_times": ["r²SCAN+rVV10 relaxation, with the learned potential PET-MAD choosing the steps, 9 runs (71 to 76 atoms): 65 to 189 s each on 16 vCPUs (AMD EPYC, Intel Xeon).", "r²SCAN+rVV10 single point, with a search for lower electronic states, 12 runs (71 to 76 atoms): 81 to 729 s each on 16 vCPUs (AMD EPYC, Intel Xeon, Intel Xeon 6975P-C).", "search for the step's paths with the learned potential PET-MAD and D3(BJ) (76 atoms): 690 s on 16 vCPUs (AMD EPYC).", "starts for a second search with the learned potential PET-MAD and D3(BJ) (76 atoms): 130 s on 8 vCPUs (Intel Xeon).", "searches for saddles and their ends with a learned potential, and not DFT (76 atoms): 30 s on one shared H100.", "single points on a second search's paths with the learned potential PET-MAD and D3(BJ) (76 atoms): 51 s on 4 vCPUs (Intel Xeon).", "r²SCAN+rVV10 relaxation of a molecule in the DFT code, with the learned potential PET-MAD choosing the steps, 3 runs (4 to 5 atoms): 29 to 189 s each on 8 vCPUs (AMD EPYC, Intel Xeon).", "r²SCAN+rVV10 single point of a molecule in the DFT code, with a search for lower electronic states, 3 runs (4 to 5 atoms): 26 to 87 s each on 8 vCPUs (AMD EPYC, Intel Xeon).", "r²SCAN+rVV10 search for saddles and their ends in the DFT code, with the learned potential PET-MAD choosing the steps (76 atoms): 3,060 s on 16 vCPUs (AMD EPYC).", "search for the lowest product with the learned potential PET-MAD and D3(BJ) (76 atoms): 114 s on 16 vCPUs (AMD EPYC).", "first guesses at the step's saddles with the learned potential PET-MAD and D3(BJ) (76 atoms): 256 s on 16 vCPUs (AMD EPYC).", "relaxations with a learned potential, and not DFT (72 atoms): 15 s on one shared H100.", "checks of the proposed structures with the learned potential PET-MAD and D3(BJ) (76 atoms): 33 s on 8 vCPUs (AMD EPYC).", "rev-vdW-DF2 single point of a molecule in the DFT code, with a search for lower electronic states, 2 runs (4 to 5 atoms): 11 to 27 s each on 8 vCPUs (AMD EPYC, AMD EPYC 9755).", "RPBE single point of a molecule in the DFT code, with a search for lower electronic states, 2 runs (4 to 5 atoms): 7 to 14 s each on 8 vCPUs (AMD EPYC, AMD EPYC 9755).", "HSE06-D3(BJ) single point of a molecule in the DFT code, with a search for lower electronic states, 2 runs (4 to 5 atoms): 12 to 18 s each on 8 vCPUs (AMD EPYC, AMD EPYC 9755).", "rev-vdW-DF2 single point, with a search for lower electronic states (71 atoms): 54 s on 16 vCPUs (AMD EPYC).", "RPBE single point, with a search for lower electronic states (71 atoms): 51 s on 16 vCPUs (AMD EPYC).", "HSE06-D3(BJ) single point, with a search for lower electronic states (71 atoms): 17 s on one H200.", "rev-vdW-DF2 single points on 4 structures in the DFT code, with a search for lower electronic states (76 atoms): 966 s on 16 vCPUs (Intel Xeon).", "RPBE single points on 4 structures in the DFT code, with a search for lower electronic states (76 atoms): 573 s on 16 vCPUs (AMD EPYC 9755).", "HSE06-D3(BJ) single points on 4 structures in the DFT code, with a search for lower electronic states (76 atoms): 1,727 s on 16 vCPUs (AMD EPYC).", "r²SCAN+rVV10 force constants by finite differences in the DFT code, 5 runs (71 to 76 atoms): 317 to 2,083 s each on 16 vCPUs (AMD EPYC, Intel Xeon).", "r²SCAN+rVV10 force constants by finite differences in the DFT code, 2 runs (4 to 5 atoms): 101 to 196 s each on 8 vCPUs (AMD EPYC, AMD EPYC 9755).", "single points of a molecule or a capped cluster in HSE06-D3(BJ), ωB97M-V, r²SCAN+rVV10, in a triple-zeta basis, in the DFT code, 6 runs (4 to 18 atoms): 6 to 61 s each on 8 vCPUs (AMD EPYC, AMD EPYC 9755, Intel Xeon).", "CCSD(T) of a molecule or a capped cluster in a triple-zeta basis, with MP2 in a quadruple-zeta one, in the DFT code, 4 runs (4 to 14 atoms): 12 to 151 s each on 8 vCPUs (AMD EPYC, AMD EPYC 9755, Intel Xeon).", "CCSD(T) of a molecule or a capped cluster in a triple-zeta basis, with MP2 in a quadruple-zeta one, in the DFT code, 2 runs (18 atoms): 122 to 353 s each on 16 vCPUs (Intel Xeon)."]}